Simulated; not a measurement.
{"formula": "MnFeCoSi", "space_group": "F-43m", "property": "Bader charges", "method": {"name": "r²SCAN, with Bader's analysis of the density", "program": "our DFT code", "known_error": "In our tests on over 100 crystals, our DFT code's and VASP's mean charges of an element differed by 0.01 e in the median, and by about 0.3 e at most, in perchlorates, where our DFT code's match a calculation with all the electrons."}, "notes": ["A Bader charge is not an oxidation state: in a salt it's usually smaller, and in an alloy it also counts how the atoms share the space.", "Our own script averages the atoms' charges, and gives any maximum of the density on a bond between two like atoms of a non-metal or metalloid to those atoms.", "Electrons between the atoms, as in an electride, count as an atom's unless the density has a maximum there.", "The remaining notes are on the crystal's structure and ground state.", "A crystal with this formula and space group has been made, but this one began from another, predicted structure, and needn't have the same arrangement of atoms.", "r²SCAN puts the magnetic metals Cr, Fe and Co too low in energy beside many of their compounds, so one that has been made can seem unstable, most of all where that element is among its competing phases.", "r²SCAN can give a metal moments that are too large, or that the real one lacks, and can choose the wrong order."], "caution": "The crystal's structure or ground state is in some doubt; see the notes after the results.", "values": {"mean_charges_e": {"Mn": 0.22, "Fe": 0.22, "Co": -0.26, "Si": -0.18}, "mean_basin_volumes_Å3": {"Mn": 10.5, "Fe": 10.4, "Co": 11.3, "Si": 12.8}}, "structure": {"cell": {"a": 5.645}, "sites": [["Mn", "4a", 0, 0, 0], ["Fe", "4c", 0.25, 0.25, 0.25], ["Co", "4b", 0.5, 0.5, 0.5], ["Si", "4d", 0.75, 0.75, 0.75]], "relaxed_in": "r²SCAN", "starting_structure": "a calculated one from the Open Quantum Materials Database"}, "ground_state": {"method": "r²SCAN", "program": "our DFT code", "energy_above_hull_meV_per_atom": 160, "magnetic_order": "ferromagnetic"}, "notes_on_the_results": {"notes": ["The remaining notes are on the crystal's structure and ground state.", "Another structure of this formula, one from OQMD in space group F-43m too but with its atoms arranged differently, lies 90 meV per atom below the crystal."]}, "run_times": {"this_property": ["Our DFT code, r²SCAN single point with Bader charges (4 atoms, 17×17×17 k-mesh, spin-polarised): 70 s on 4 vCPUs (AMD EPYC)."]}}